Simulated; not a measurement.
{"formula": "SrFeOS", "space_group": "P2_1/m", "property": "magnetic ordering temperature, exchange couplings and magnons", "method": {"name": "r²SCAN fit to collinear orders' energies, with a classical Monte Carlo", "program": "The DFT code and UppASD 6.0.2", "known_error": "On insulators in our tests, it came within a quarter of the measured ordering temperature for 8 of 17, and was mostly too high."}, "notes": ["These values belong to the calculated collinear order, which may well not be the real one, and another order would have others.", "The couplings are from the energies of collinear orders, with the relaxed crystal held. 15 runs were made, in cells of up to 32 atoms. The k-meshes have 36 to 72 points.", "The model leaves out anisotropy, which can hold a collinear order against a small gain.", "The Curie–Weiss temperature is much rougher than an ordering temperature, and can have the wrong sign where couplings compete.", "A coupling's neighbours are the number of such pairs that an atom of its first site has, on average.", "With the same couplings, quantum spins S would have mean-field and Curie–Weiss temperatures (S + 1)/S times as large as these classical ones.", "For Cr, Mn, Fe and Ni, r²SCAN's couplings are about 1.2 to 2.2 times too strong (judging by Alaei et al., arXiv:2504.15764). Classical spins order too low, which partly hides that in the temperature.", "The remaining notes are on the crystal's structure and ground state.", "r²SCAN can choose the wrong magnetic order, or give one to a crystal that really has none.", "r²SCAN puts the magnetic metals Cr, Fe and Co too low in energy beside many of their compounds, so this crystal's energy above the hull may be too high."], "caution": "Some of these results are doubtful; see the notes after them.", "values": {"neel_temperature_K": null, "mean_field_temperature_K": null, "curie_weiss_temperature_K": -230, "model_keeps_the_order": false, "magnon_bandwidth_meV": null, "mean_spins_with_what_they_induce_μB": {"Fe": 4.0}, "chief_couplings": [{"pair": "Fe–Fe", "distance_Å": 2.95, "neighbours": 2, "spins": "opposed", "J_meV": 7.9}, {"pair": "Fe–Fe", "distance_Å": 3.23, "neighbours": 2, "spins": "parallel", "J_meV": 3.7}, {"pair": "Fe–Fe", "distance_Å": 3.75, "neighbours": 2, "spins": "opposed", "J_meV": -29.4}, {"pair": "Fe–Fe", "distance_Å": 4.47, "neighbours": 2, "spins": "parallel", "J_meV": -10.6}, {"pair": "Fe–Fe", "distance_Å": 5.83, "neighbours": 4, "spins": "opposed", "J_meV": -0.8}, {"pair": "Fe–Fe", "distance_Å": 7.95, "neighbours": 2, "spins": "parallel", "J_meV": 0.32}]}, "structure": {"cell": {"a": 3.746, "b": 4.471, "c": 8.614, "beta": 96.86}, "sites": [["Sr", "2e", 0.1865, 0.25, 0.3108], ["Fe", "2e", 0.2647, 0.25, 0.9417], ["O", "2e", 0.7853, 0.25, 0.0307], ["S", "2e", 0.295, 0.25, 0.6641]], "relaxed_in": "r²SCAN", "starting_structure": "a calculated one from the Open Quantum Materials Database"}, "ground_state": {"method": "r²SCAN", "program": "dft", "energy_above_hull_meV_per_atom": 220, "magnetic_order": "antiferromagnetic", "kind_of_order_is_decided_in_this_method": false}, "notes_on_the_results": {"notes": ["They are fitted to E = −Σ J e·e over pairs of unit vectors, so a positive J favours parallel spins. There are 8 couplings, out to 8.0 Å, which take in those of longer bonds. Of the couplings, 2 are too small to tell from none, and taken as none. The fit has no separate term for 3 bonds within that reach. The fit misses the energies by 0.31 meV per spin, where those energies span 92 meV per spin. One of the orders lies 22 meV per spin below the calculated order.", "All of one atom's couplings add up to: Fe +33.1 meV. In such a sum each counts as positive where it favours this order. In the model, parallel spins lie 46 meV per spin above this order, with the structure held.", "Cooled in UppASD, the model ends in a spiral or canted state, 22 meV per spin below this order. That gain is 57.2% of the cooled state's energy. In that state the Fe–Fe pairs at 2.95 Å that are opposed in this order have a mean cosine of +0.12, and the Fe–Fe pairs at 4.47 Å that are parallel in this order have a mean cosine of −0.97.", "In a classical Monte Carlo (UppASD) the cooled state orders at 109 K, against 299 K in mean field. Since that state isn't the collinear order that was calculated, neither of its temperatures is given as a value. In one direction its order has next to no stiffness, since its layers or chains are hardly coupled or since couplings cancel, and a lone layer or chain of such spins never quite orders. So the Monte Carlo's figure is only an estimate: the temperature at which the order spreads across the finite sample that was simulated, or across one of its layers. Whether and where the real crystal orders would depend on its anisotropy and on quantum fluctuations, which are left out.", "The remaining notes are on the crystal's structure and ground state.", "The crystal's relaxation began in space group P4/nmm with 8 atoms in the primitive cell, and didn't keep that symmetry.", "The magnetic order is undecided, since the states that were compared may fill their orbitals differently.", "Against the structure on which the magnetic orders were first compared, the lowest one's relaxation strains the crystal by up to 12.2% and shifts atoms by up to 0.30 Å.", "Without a U, the gap in r²SCAN of a compound with moments on an open d shell can be several times too narrow."]}, "run_times": {"this_property": ["r²SCAN single point, 15 runs (spin-polarised): from 8 s (16 atoms, 72 k-points) to 29 s (32 atoms, 36 k-points) on 16 vCPUs (AMD EPYC), summing to 4.0 min.", "UppASD, classical Heisenberg Monte Carlo temperature scan with the model's ground state (4 spins and 28 couplings per cell, supercells of some thousands of spins): 95 s on 16 vCPUs (AMD EPYC).", "Together these used 90 vCPU-minutes."]}}